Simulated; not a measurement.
{"formula": "La6Rh2C", "space_group": "P2_1/c", "property": "orbital make-up of the electronic states", "method": {"name": "r²SCAN, with Löwdin's projections of the states", "program": "our DFT code", "known_error": "In our tests on 61 crystals, our DFT code and VASP agreed within 0.05 eV on a centre and 1 point on a share nine times in ten, but another choice of orbitals often changes a share by 10 to 60% of itself, and typically moves a centre by 0.1 eV, or by 0.3 for an early metal's d and 0.7 for a metal's p."}, "notes": ["Our DFT code projects the states on free atoms' orbitals, made orthogonal by Löwdin's method, and our own script averages over energy, so counts and shares are approximate.", "A shell's centre is the mean energy of the middle 80% of its filled states, over all its element's atoms, and its marks are the means around their 10% and 90% points. Its count includes its share of the bonds, so a formally empty shell has one too.", "Energies are from the Fermi level, and states are counted down to −12 eV, or −17 for La 5d and C 2p. A shell may have gaps between its marks, so its centre is a mean and needn't be a level. Weight in a distant band can pull a mark far out, and the centre too.", "Densities of states are of both spins, and are converged to about 5%, except beside narrow peaks and in dips. Those at the Fermi level are averaged over about 0.1 eV, so beside a steep edge they take in its tail.", "The rest of the states lies in shells that aren't named, such as most elements' outer s, or in no orbital, as between the atoms. Most metals' empty p shells aren't projected on, so their neighbours' counts and shares take in part of that weight.", "The d shell of La is wide enough to take in part of the neighbours' states, so its weight in the filled states and at the Fermi level can be too high.", "The f shell of La is empty in the free atom, so its count is mixed in from other states, and its weight in the filled states and at the Fermi level depends much on the projection."], "values": {"filled_shells": {"La 5d": {"electrons_per_atom": 2.1, "centre_eV": -1.69, "lower_mark_eV": -3.8, "upper_mark_eV": -0.2}, "La 4f": {"electrons_per_atom": 0.2, "centre_eV": -1.68, "lower_mark_eV": -3.1, "upper_mark_eV": -0.2}, "Rh 4d": {"electrons_per_atom": 8.3, "centre_eV": -2.55, "lower_mark_eV": -3.0, "upper_mark_eV": -1.9}, "C 2p": {"electrons_per_atom": 3.1, "centre_eV": -1.94, "lower_mark_eV": -2.8, "upper_mark_eV": -0.8}}, "states_at_the_fermi_level_per_eV_per_atom": 1.04, "mean_states_per_eV_per_atom_in_ranges_from_the_fermi_level": {"−1.5 to 0 eV": 0.61, "−0.3 to 0 eV": 0.93, "0 to 0.3 eV": 0.95, "0 to 1.5 eV": 1.13}, "shares_at_the_fermi_level_percent": {"La 5d": 68, "Rh 4d": 7, "La 4f": 6, "C 2p": 3, "the rest": 16}, "states_at_the_fermi_level_per_eV_per_atom_of_its_element": {"La 5d": 1.06, "La 4f": 0.091, "Rh 4d": 0.34, "C 2p": 0.27}}, "structure": {"cell": {"a": 6.894, "b": 7.321, "c": 12.198, "beta": 124.22}, "sites": [["La", "4e", 0.1195, 0.0631, 0.2396], ["La", "4e", 0.2333, 0.6882, 0.0637], ["La", "4e", 0.3789, 0.1677, 0.0632], ["Rh", "4e", 0.2945, 0.0975, 0.7534], ["C", "2a", 0, 0, 0]], "relaxed_in": "r²SCAN", "starting_structure": "a calculated one from the Alexandria database"}, "ground_state": {"method": "r²SCAN", "program": "our DFT code", "energy_above_hull_meV_per_atom": 39, "magnetic_order": "none"}, "notes_on_the_results": {"notes": ["Within 1.5 eV of the Fermi level the density of states, per eV and atom and averaged over about 0.1 eV, is highest (1.45) at the upper end of that range. Within 1.5 eV of the Fermi level it is lowest (0.047) at −1.30 eV."]}, "run_times": {"this_property": ["Our DFT code, r²SCAN single point with density of states (18 atoms, 100 k-points, 630-point k-mesh for the density of states): 1.7 min on 16 vCPUs (AMD EPYC)."]}}